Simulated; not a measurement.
{"formula": "Sr2AuGa", "space_group": "P2_1/m", "property": "Mössbauer parameters", "of": {"nucleus": "197Au"}, "method": {"name": "r²SCAN", "program": "dft", "known_error": "Those of linear gold(I) were 11 to 38% too small, and those of square-planar gold(III) up to 1.9 mm/s off, most of all where the measured one is near zero."}, "notes": ["Spin–orbit coupling is left out, which can move the gradients at and beside Au. In our tests it moved some heavy elements' by next to nothing, and Bi's in Bi₂Se₃ by over half.", "The line was fitted to shifts from −1.47 to +2.45 mm/s, so one outside that range may be further off."], "structure": {"cell": {"a": 6.004, "b": 4.679, "c": 8.965, "beta": 104.8}, "sites": [["Sr", "2e", 0.2107, 0.25, 0.4273], ["Sr", "2e", 0.7187, 0.25, 0.9286], ["Au", "2e", 0.1696, 0.25, 0.7773], ["Ga", "2e", 0.6612, 0.25, 0.2764]], "relaxed_in": "r²SCAN", "starting_structure": "a calculated one from the Alexandria database"}, "values": {"sites": {"Au": {"isomer_shift_mm_per_s": null, "quadrupole_splitting_mm_per_s": -4.02, "Vzz_1e21_V_per_m2": -37.3, "asymmetry": 0.33, "Vzz_axis": "along b"}}}, "ground_state": {"method": "r²SCAN", "program": "dft", "energy_above_hull_meV_per_atom": 50, "magnetic_order": "none"}, "notes_on_the_results": {"notes": ["The parameters are for atoms at rest. Velocities are for the γ ray of 77.3 keV. The splitting has the sign of eQVzz, for the ground level's tabulated quadrupole moment Q of +547 mb (Stone, IAEA, INDC(NDS)-0833, 2021).", "At Au the isomer shift comes out as +5.72 mm/s.", "By Löwdin's projections in the DFT code, Au's d orbitals hold 9.64 electrons, and dxy + dx²−y² − (dxz + dyz)/2 − dz² is +0.06, with z along the axis of Vzz. These counts move charge from anions to cations, so they compare only between sites with like neighbours, and to about 0.03 electron. A positive imbalance makes Vzz more positive, but uneven p orbitals, which aren't counted, often outweigh it.", "The isomer shift is against a source in Pt, from the density at the nucleus by a straight line that is fitted to the measured shifts of 12 sites. It misses those by nearly a fifth of their range, so the shift isn't given as a value."]}, "run_times": {"this_property": ["r²SCAN single point with electric field gradients (8 atoms, 1,680 k-points): 34 s on 16 vCPUs (Intel Xeon).", "r²SCAN single point with electric field gradients on a coarser k-mesh as a check (8 atoms, 756 k-points): 2.5 min on 4 vCPUs (Intel Xeon).", "r²SCAN single point (8 atoms, 378 k-points): 13 s on 16 vCPUs (AMD EPYC).", "Together these used 23 vCPU-minutes."]}}